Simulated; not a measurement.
{"formula": "Sc2AgAl3", "space_group": "Fmmm", "property": "magnetic ground state among collinear orders", "method": {"name": "r²SCAN", "program": "dft", "known_error": "On metals with no moment on V to Ni or in an f shell in our tests, it told rightly whether a magnet has a net moment or is an antiferromagnet in 4 of 7, gave moments to 7 of 18 that have no magnetic order, and made weak magnets' moments several times too large. Its competing phases and elements may have used any of our builds. Put on one zero, their energies agreed within 0.13 meV per atom in nine of ten, but about one magnetic run in fifty ended in another state."}, "notes": ["The moments are spins alone, and a site's is that within a sphere whose radius is about 0.4 of its atom's shortest bond.", "A label such as Sc1 counts that element's sites, in the structure's order."], "caution": "Some of these results are doubtful; see the notes after them.", "values": {"magnetic_order": "ferromagnetic", "kind_of_order_is_decided_in_this_method": false, "net_moment_μB_per_formula_unit": 0.29, "magnetisation_T": 0.031, "site_moments_μB": {"Sc1": 0.13, "Sc2": 0.03}, "spin_polarisation_at_fermi_level_percent": -5, "list_of_orders": [{"order": "parallel spins", "energy_meV_per_magnetic_atom": 0}, {"order": "no moments", "energy_meV_per_magnetic_atom": 0.5}]}, "structure": {"cell": {"a": 6.386, "b": 8.957, "c": 15.566}, "sites": [["Sc", "8f", 0.25, 0.25, 0.25], ["Sc", "8g", 0.2484, 0, 0], ["Ag", "8i", 0, 0, 0.3327], ["Al", "8i", 0, 0, 0.1666], ["Al", "16m", 0, 0.248, 0.4166]], "relaxed_in": "r²SCAN", "starting_structure": "a calculated one from the Alexandria database"}, "ground_state": {"method": "r²SCAN", "program": "dft", "energy_above_hull_meV_per_atom": 28}, "notes_on_the_results": {"notes": ["By their coarse meshes of k-points, the list's energies can be several meV off.", "The polarisation is averaged over about 0.1 eV, and is negative since it favours the minority spin.", "The crystal lies 28 meV per atom above another structure of this formula, one from our own calculations in space group P6_3/mmc.", "The magnetic order is undecided, since the lowest states are too close to rank with confidence. The values are for one of them. DFT often gives a metal weak moments that the real one lacks, so this one's may not be real.", "This is the lowest state found from eight collinear starts. The list's distances and energies, per magnetic atom, are from rougher runs with fewer k-points, on the structure relaxed from parallel spins. With the full k-points, and relaxed only where that promised a gain, the best other state lies 2.3 meV per magnetic atom higher. The atoms that count as magnetic here are half of the Sc."]}}